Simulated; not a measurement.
{"formula": "Cs4Ce3YS8", "space_group": "R-3m", "property": "Bader charges", "method": {"name": "r²SCAN+rVV10, with Bader's analysis of the density", "program": "our DFT code", "known_error": "In our tests on over 100 crystals, our DFT code's and VASP's mean charges of an element differed by 0.01 e in the median, and by about 0.3 e at most, in perchlorates, where our DFT code's match a calculation with all the electrons."}, "notes": ["A Bader charge is not an oxidation state: in a salt it's usually smaller, and in an alloy it also counts how the atoms share the space.", "Our own script averages the atoms' charges, and gives any maximum of the density on a bond between two like atoms of a non-metal or metalloid to those atoms.", "The remaining notes are on the crystal's structure and ground state.", "r²SCAN leaves the 4f electron of trivalent Ce at the Fermi level, which can make an insulator a metal. A partly filled 4f shell has several states in r²SCAN, and a calculation can end in one that is up to 0.1 eV per atom above the lowest.", "Beside the open 4f shell of trivalent Ce, Eu or Yb, the gap in r²SCAN+rVV10 usually opens at the 4f levels, and was 4 to 8 times too narrow in our tests on five oxides.", "r²SCAN+rVV10 can choose the wrong magnetic order, or give one to a crystal that really has none."], "caution": "The crystal's structure or ground state is in some doubt; see the notes after the results.", "values": {"mean_charges_e": {"Cs": 0.79, "Ce": 1.89, "Y": 2.05, "S": -1.36}, "mean_basin_volumes_Å3": {"Cs": 36.7, "Ce": 20.7, "Y": 15.1, "S": 33.6}}, "structure": {"cell": {"a": 8.417, "c": 24.092}, "sites": [["Cs", "3a", 0, 0, 0], ["Cs", "9e", 0.5, 0, 0], ["Ce", "9d", 0.5, 0, 0.5], ["Y", "3b", 0, 0, 0.5], ["S", "6c", 0, 0, 0.2295], ["S", "18h", 0.1621, 0.8379, 0.562]], "relaxed_in": "r²SCAN+rVV10", "starting_structure": "a calculated one from the Alexandria database"}, "ground_state": {"method": "r²SCAN+rVV10", "program": "our DFT code", "energy_above_hull_meV_per_atom": 7, "magnetic_order": "ferrimagnetic", "kind_of_order_is_decided_in_this_method": false}, "notes_on_the_results": {"notes": ["The remaining notes are on the crystal's structure and ground state.", "The magnetic order is undecided, since the lowest states are too close to rank with confidence.", "The magnetic order is in doubt, since the runs that ranked the orders may have filled the orbitals differently."]}, "run_times": {"this_property": ["Our DFT code, r²SCAN+rVV10 single point with Bader charges (16 atoms, 128 k-points, spin-polarised): 4.9 min on 16 vCPUs (Intel Xeon)."]}}